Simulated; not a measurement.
{"material": "K₀.₅Ag₀.₅SbO₃/CaSnO₃ on SrTiO₃(001)", "family": "junctions of perovskite oxides", "design": {"substrate": "SrTiO3", "face": "001", "first": "K0.5Ag0.5SbO3", "second": "CaSnO3"}, "junction": "K₀.₅Ag₀.₅SbO₃/CaSnO₃ on SrTiO₃(001)", "structure": "perovskite", "substrate": "SrTiO₃", "face": "(001)", "method": {"program": "dft", "version": "0.2.0 for most permittivities and relaxations of superlattices", "settings": "PAW at 520 eV. Each layer is relaxed in r²SCAN as a strained bulk crystal. Its band edges are those of a dielectric-dependent hybrid, which is PBE0 with its share of exact exchange set once to the inverse of the layer's electronic permittivity in r²SCAN. r²SCAN adds the shifts from a finer k-mesh and from spin–orbit coupling. The potentials at the atoms of an r²SCAN superlattice line up the two layers, whose middles are held while the interfaces relax, and the barriers are the mean of its two interfaces'."}, "check_against_measurements": {"summary": "The barrier for holes was compared with five measured junctions (Schafranek et al., 2011; Treske et al., 2015; Baniecki et al., 2017; Kim et al., 2019; Hoffmann et al., 2026), which are too few for a verdict. Two of the five are photoemission values that their authors think 0.3 and 0.4 eV too small, and two more junctions were left out since laboratories disagree. Its mean error was 0.58 eV in a value, more than the measured values' mean size of 0.34 eV, and 0.43 eV in a change between two junctions, which beats predicting no change (0.73 eV) only through one of the five. Two barriers calculated as 1.1 eV were measured as 0.16 and 0.30 eV, and one calculated as −0.54 eV as 0.15 eV. HSE06, which hadn't been chosen beforehand, did better on the same five, with 0.37 eV in a value and 0.16 eV in a change. The barrier for electrons did worse than predicting no change, with a mean error of 1.2 eV on six junctions, whose values were derived from valence offsets and gaps, or from tunnelling fits that their authors call underestimates (Kim et al., 2017 and 2019; Cho et al., 2021). Alloys and the gaps are unchecked.", "properties": {"barrier for holes": {"bar": "missed, with too few cases, an error in a change of 0.43 eV, against a bar of 0.35 and 0.73 for predicting no change, and an error in a value of 0.58 eV, against a bar of 0.17", "least_change_taken_as_resolved": "0.75 eV"}}, "failed": {"barrier for electrons": "an error in a change of 0.83 eV, against a bar of 0.13 and 0.27 for predicting no change"}}, "warnings": "An alloy is one small ordered cell, the interfaces are undoped, and the atoms don't vibrate. Whether a layer could be grown, or would relax its strain, separate or take another structure, is untested. Each bulk layer keeps a centre of inversion, so a ferroelectric is calculated unpolarised. The superlattice's free planes can polarise. In five junctions with a titanate, barring their moves in the plane changed the r²SCAN line-up by up to 0.05 eV. Relaxed in the DFT code's r²SCAN, eleven alloys' lattice constants lay from 0.1% below to 0.8% above the interpolated ones, so an alloy's strains can be out by that much. Two B cations in equal amounts are in rock-salt order, whose gap may be far from a random alloy's. The layers share an AO plane at one interface and a BO₂ plane at the other, and the barriers are the mean of the two. Those planes leave no charge even where the cations' valences differ, so any electron gas is left out.", "definitions": "The barrier for electrons is the second layer's conduction edge less the first's, and that for holes is the first's valence edge less the second's. Of the four methods, the last is the result, and the only one that the check against measurements speaks of. The substrate only sets the lattice in the plane. Strain is positive under tension, against a lattice that in an alloy is interpolated linearly between calculated ones.", "barriers_from_the_first_layer_into_the_second_eV": {"r²SCAN": {"electrons": 2.417, "holes": 0.784}, "HSE06": {"electrons": 2.695, "holes": 0.665}, "dielectric-dependent hybrid": {"electrons": 2.824, "holes": 1.155}, "that hybrid with spin–orbit coupling": {"electrons": 2.817, "holes": 1.206}}, "calculated_alignment": "straddling (type I)", "layers": [{"material": "K₀.₅Ag₀.₅SbO₃", "is_an_ordered_model_of_an_alloy": true, "strains_along_the_cell_vectors_in_the_plane_percent": [-0.72, -0.72], "principal_strains_in_the_plane_percent": [-0.72, -0.72], "strain_along_the_growth_percent": 0.68, "mean_bonds_A": {"Sb–O": 1.99}, "mean_B_O_B_angles_degrees": {"in the plane": 161.0, "across the plane": 161.2}, "electronic_permittivity_r2scan": 5.4, "share_of_exact_exchange": 0.185, "orbitals_of_the_edges_r2scan": {"valence": {"O 2p": 0.385, "Ag 4d": 0.606}, "conduction": {"O 2s": 0.141, "O 2p": 0.477, "Sb 5s": 0.244, "K 4s": 0.026, "Ag 5s": 0.036, "Ag 4d": 0.074}}, "gap_eV": {"r²SCAN": 0.233, "HSE06": 1.025, "dielectric-dependent hybrid": 1.206, "that hybrid with spin–orbit coupling": 1.165}, "structure_before_relaxing_A": {"symbols": ["O", "O", "O", "O", "O", "O", "O", "O", "O", "O", "O", "O", "Sb", "Sb", "Sb", "Sb", "K", "Ag", "K", "Ag"], "cell": [[5.524, 0.0, 0.0], [0.0, 5.524, 0.0], [0.0, 0.0, 7.902135]], "positions": [[1.2429, 1.5191, -0.197571], [4.0049, 1.2429, 0.197571], [1.5191, 4.2811, -0.197571], [4.2811, 4.0049, 0.197571], [0.276176, 0.0, 1.975534], [2.485824, 2.762, 1.975534], [1.2429, 1.5191, 4.148638], [4.0049, 1.2429, 3.753497], [1.5191, 4.2811, 4.148638], [4.2811, 4.0049, 3.753497], [-0.276176, 0.0, 5.926601], [3.038176, 2.762, 5.926601], [0.0, 0.0, 0.0], [2.762, 2.762, 0.0], [0.0, 0.0, 3.951067], [2.762, 2.762, 3.951067], [2.762, 0.0, 1.975534], [0.0, 2.762, 1.975534], [2.762, 0.0, 5.926601], [0.0, 2.762, 5.926601]]}, "structure_after_relaxing_A": {"symbols": ["O", "O", "O", "O", "O", "O", "O", "O", "O", "O", "O", "O", "Sb", "Sb", "Sb", "Sb", "K", "Ag", "K", "Ag"], "cell": [[5.524, 0.0, 0.0], [0.0, 5.524, 0.0], [0.0, 0.0, 7.92174]], "positions": [[1.207952, 1.553933, 7.597639], [3.967414, 1.205408, 0.000105], [1.556586, 4.318592, 7.921635], [4.316048, 3.970067, 0.324101], [0.155321, 0.288521, 1.980435], [2.473607, 2.607312, 1.980435], [1.207952, 1.553933, 4.284971], [3.967414, 1.205408, 3.960765], [1.556586, 4.318592, 3.960975], [4.316048, 3.970067, 3.636769], [5.368679, -0.288521, 5.941305], [3.050393, 2.916688, 5.941305], [0.0, 0.0, -0.0], [2.762, 2.762, -0.0], [0.0, 0.0, 3.96087], [2.762, 2.762, 3.96087], [2.800369, -0.038326, 1.980435], [0.030303, 2.732114, 1.980435], [2.723631, 0.038326, 5.941305], [-0.030303, 2.791886, 5.941305]]}}, {"material": "CaSnO₃", "is_an_ordered_model_of_an_alloy": false, "strains_along_the_cell_vectors_in_the_plane_percent": [-1.23, -1.23], "principal_strains_in_the_plane_percent": [-1.23, -1.23], "strain_along_the_growth_percent": 0.82, "mean_bonds_A": {"Sn–O": 2.053}, "mean_B_O_B_angles_degrees": {"in the plane": 146.3, "across the plane": 147.1}, "electronic_permittivity_r2scan": 3.89, "share_of_exact_exchange": 0.257, "orbitals_of_the_edges_r2scan": {"valence": {"O 2p": 0.989, "Sn 4d": 0.005, "Ca 3p": 0.006}, "conduction": {"O 2s": 0.253, "O 2p": 0.213, "Sn 5s": 0.388, "Ca 3s": 0.007, "Ca 4s": 0.139}}, "gap_eV": {"r²SCAN": 3.435, "HSE06": 4.385, "dielectric-dependent hybrid": 5.185, "that hybrid with spin–orbit coupling": 5.189}, "structure_before_relaxing_A": {"symbols": ["O", "O", "O", "O", "O", "O", "O", "O", "O", "O", "O", "O", "Sn", "Sn", "Sn", "Sn", "Ca", "Ca", "Ca", "Ca"], "cell": [[5.524, 0.0, 0.0], [0.0, 5.524, 0.0], [0.0, 0.0, 7.968127]], "positions": [[1.2429, 1.5191, -0.199221], [4.0049, 1.2429, 0.199221], [1.5191, 4.2811, -0.199221], [4.2811, 4.0049, 0.199221], [0.276176, 0.0, 1.992032], [2.485824, 2.762, 1.992032], [1.2429, 1.5191, 4.183284], [4.0049, 1.2429, 3.784843], [1.5191, 4.2811, 4.183284], [4.2811, 4.0049, 3.784843], [-0.276176, 0.0, 5.976095], [3.038176, 2.762, 5.976095], [0.0, 0.0, 0.0], [2.762, 2.762, 0.0], [0.0, 0.0, 3.984064], [2.762, 2.762, 3.984064], [2.762, 0.0, 1.992032], [0.0, 2.762, 1.992032], [2.762, 0.0, 5.976095], [0.0, 2.762, 5.976095]]}, "structure_after_relaxing_A": {"symbols": ["O", "O", "O", "O", "O", "O", "O", "O", "O", "O", "O", "O", "Sn", "Sn", "Sn", "Sn", "Ca", "Ca", "Ca", "Ca"], "cell": [[5.524, 0.0, 0.0], [0.0, 5.524, 0.0], [0.0, 0.0, 7.974237]], "positions": [[1.088994, 1.664017, 7.544875], [3.850994, 1.097983, 0.429362], [1.673006, 4.426017, 7.544875], [4.435006, 3.859983, 0.429362], [0.55669, 0.193987, 1.993559], [2.20531, 2.955987, 1.993559], [1.088994, 1.664017, 4.41648], [3.850994, 1.097983, 3.557757], [1.673006, 4.426017, 4.41648], [4.435006, 3.859983, 3.557757], [4.96731, -0.193987, 5.980678], [3.31869, 2.568013, 5.980678], [0.0, 0.0, 0.0], [2.762, 2.762, 0.0], [0.0, 0.0, 3.987119], [2.762, 2.762, 3.987119], [2.826311, -0.269662, 1.993559], [-0.064311, 2.492338, 1.993559], [2.697689, 0.269662, 5.980678], [0.064311, 3.031662, 5.980678]]}}], "superlattice": {"thicknesses_A": {"CaSnO₃": 21.9, "K₀.₅Ag₀.₅SbO₃": 25.7}, "atoms_held": [1, 3, 6, 8, 11, 14, 17, 20, 23, 26, 29, 31, 34, 36, 39, 42, 45, 48, 51, 53, 56, 59, 63, 66, 70, 73, 76, 79, 82, 85, 89, 92, 95, 98, 102, 105, 108, 111, 115, 118], "structure_before_relaxing_A": {"symbols": ["O", "O", "O", "O", "O", "O", "O", "O", "O", "O", "O", "O", "O", "O", "O", "O", "O", "O", "O", "O", "O", "O", "O", "O", "O", "O", "O", "O", "O", "O", "O", "O", "O", "Sn", "Sn", "Sn", "Sn", "Sn", "Sn", "Sn", "Sn", "Sn", "Sn", "Sn", "Ca", "Ca", "Ca", "Ca", "Ca", "Ca", "Ca", "Ca", "Ca", "Ca", "Ca", "O", "O", "O", "O", "O", "O", "O", "O", "O", "O", "O", "O", "O", "O", "O", "O", "O", "O", "O", "O", "O", "O", "O", "O", "O", "O", "O", "O", "O", "O", "O", "O", "O", "O", "O", "O", "O", "O", "O", "Sb", "Sb", "Sb", "Sb", "Sb", "Sb", "Sb", "Sb", "Sb", "Sb", "Sb", "Sb", "Sb", "K", "K", "K", "Ag", "Ag", "Ag", "K", "K", "K", "K", "Ag", "Ag", "Ag"], "cell": [[5.524, 0.0, 0.0], [0.0, 5.524, 0.0], [0.0, 0.0, 47.674807]], "positions": [[1.088994, 1.664017, 47.245445], [1.088994, 1.664017, 7.544875], [1.088994, 1.664017, 15.519112], [3.850994, 1.097983, 8.403599], [3.850994, 1.097983, 16.377836], [1.673006, 4.426017, 47.245445], [1.673006, 4.426017, 7.544875], [1.673006, 4.426017, 15.519112], [4.435006, 3.859983, 8.403599], [4.435006, 3.859983, 16.377836], [0.55669, 0.193987, 1.993559], [0.55669, 0.193987, 9.967796], [0.55669, 0.193987, 17.942033], [2.20531, 2.955987, 1.993559], [2.20531, 2.955987, 9.967796], [2.20531, 2.955987, 17.942033], [1.088994, 1.664017, 4.41648], [1.088994, 1.664017, 12.390717], [1.088994, 1.664017, 20.364954], [3.850994, 1.097983, 3.557757], [3.850994, 1.097983, 11.531994], [3.850994, 1.097983, 19.506231], [1.673006, 4.426017, 4.41648], [1.673006, 4.426017, 12.390717], [1.673006, 4.426017, 20.364954], [4.435006, 3.859983, 3.557757], [4.435006, 3.859983, 11.531994], [4.435006, 3.859983, 19.506231], [4.96731, 5.330013, 5.980678], [4.96731, 5.330013, 13.954915], [3.31869, 2.568013, 5.980678], [3.31869, 2.568013, 13.954915], [3.31869, 2.568013, 21.929152], [0.0, 0.0, -0.0], [0.0, 0.0, 7.974237], [0.0, 0.0, 15.948474], [2.762, 2.762, 7.974237], [2.762, 2.762, 15.948474], [0.0, 0.0, 3.987119], [0.0, 0.0, 11.961356], [0.0, 0.0, 19.935593], [2.762, 2.762, 3.987119], [2.762, 2.762, 11.961356], [2.762, 2.762, 19.935593], [2.826311, 5.254338, 1.993559], [2.826311, 5.254338, 9.967796], [2.826311, 5.254338, 17.942033], [5.459689, 2.492338, 1.993559], [5.459689, 2.492338, 9.967796], [5.459689, 2.492338, 17.942033], [2.697689, 0.269662, 5.980678], [2.697689, 0.269662, 13.954915], [0.064311, 3.031662, 5.980678], [0.064311, 3.031662, 13.954915], [0.064311, 3.031662, 21.929152], [1.207952, 1.553933, 23.585486], [1.207952, 1.553933, 31.507226], [1.207952, 1.553933, 39.428966], [3.967414, 1.205408, 23.909692], [3.967414, 1.205408, 31.831432], [3.967414, 1.205408, 39.753172], [3.967414, 1.205408, 0.000105], [1.556586, 4.318592, 23.909482], [1.556586, 4.318592, 31.831222], [1.556586, 4.318592, 39.752962], [4.316048, 3.970067, 24.233688], [4.316048, 3.970067, 32.155428], [4.316048, 3.970067, 40.077168], [4.316048, 3.970067, 0.324101], [0.155321, 0.288521, 25.890022], [0.155321, 0.288521, 33.811762], [0.155321, 0.288521, 41.733502], [2.473607, 2.607312, 25.890022], [2.473607, 2.607312, 33.811762], [2.473607, 2.607312, 41.733502], [1.207952, 1.553933, 28.194558], [1.207952, 1.553933, 36.116298], [1.207952, 1.553933, 44.038038], [3.967414, 1.205408, 27.870352], [3.967414, 1.205408, 35.792092], [3.967414, 1.205408, 43.713832], [1.556586, 4.318592, 27.870562], [1.556586, 4.318592, 35.792302], [1.556586, 4.318592, 43.714042], [4.316048, 3.970067, 27.546356], [4.316048, 3.970067, 35.468096], [4.316048, 3.970067, 43.389836], [5.368679, 5.235479, 21.929152], [5.368679, 5.235479, 29.850892], [5.368679, 5.235479, 37.772632], [5.368679, 5.235479, 45.694372], [3.050393, 2.916688, 29.850892], [3.050393, 2.916688, 37.772632], [3.050393, 2.916688, 45.694372], [0.0, 0.0, 23.909587], [0.0, 0.0, 31.831327], [0.0, 0.0, 39.753067], [2.762, 2.762, 23.909587], [2.762, 2.762, 31.831327], [2.762, 2.762, 39.753067], [2.762, 2.762, 0.0], [0.0, 0.0, 27.870457], [0.0, 0.0, 35.792197], [0.0, 0.0, 43.713937], [2.762, 2.762, 27.870457], [2.762, 2.762, 35.792197], [2.762, 2.762, 43.713937], [2.800369, 5.485674, 25.890022], [2.800369, 5.485674, 33.811762], [2.800369, 5.485674, 41.733502], [0.030303, 2.732114, 25.890022], [0.030303, 2.732114, 33.811762], [0.030303, 2.732114, 41.733502], [2.723631, 0.038326, 21.929152], [2.723631, 0.038326, 29.850892], [2.723631, 0.038326, 37.772632], [2.723631, 0.038326, 45.694372], [5.493697, 2.791886, 29.850892], [5.493697, 2.791886, 37.772632], [5.493697, 2.791886, 45.694372]]}, "structure_after_relaxing_A": {"symbols": ["O", "O", "O", "O", "O", "O", "O", "O", "O", "O", "O", "O", "O", "O", "O", "O", "O", "O", "O", "O", "O", "O", "O", "O", "O", "O", "O", "O", "O", "O", "O", "O", "O", "Sn", "Sn", "Sn", "Sn", "Sn", "Sn", "Sn", "Sn", "Sn", "Sn", "Sn", "Ca", "Ca", "Ca", "Ca", "Ca", "Ca", "Ca", "Ca", "Ca", "Ca", "Ca", "O", "O", "O", "O", "O", "O", "O", "O", "O", "O", "O", "O", "O", "O", "O", "O", "O", "O", "O", "O", "O", "O", "O", "O", "O", "O", "O", "O", "O", "O", "O", "O", "O", "O", "O", "O", "O", "O", "O", "Sb", "Sb", "Sb", "Sb", "Sb", "Sb", "Sb", "Sb", "Sb", "Sb", "Sb", "Sb", "Sb", "K", "K", "K", "Ag", "Ag", "Ag", "K", "K", "K", "K", "Ag", "Ag", "Ag"], "cell": [[5.524, 0.0, 0.0], [0.0, 5.524, 0.0], [0.0, 0.0, 47.674807]], "positions": [[1.076755, 1.747643, 47.428774], [1.088994, 1.664017, 7.544875], [1.088924, 1.6587, 15.492217], [3.850994, 1.097983, 8.403599], [3.82893, 1.081218, 16.361299], [1.699129, 4.4439, 47.648479], [1.673006, 4.426017, 7.544875], [1.666325, 4.424794, 15.521844], [4.435006, 3.859983, 8.403599], [4.434574, 3.858162, 16.388946], [0.454636, 0.212813, 1.997629], [0.55669, 0.193987, 9.967796], [0.519103, 0.217566, 17.922694], [2.271534, 2.854849, 1.982954], [2.20531, 2.955987, 9.967796], [2.226824, 2.918409, 17.913643], [1.081594, 1.670569, 4.408136], [1.088994, 1.664017, 12.390717], [1.001134, 1.724439, 20.290482], [3.817441, 1.072879, 3.601484], [3.850994, 1.097983, 11.531994], [3.858078, 1.12891, 19.533228], [1.68261, 4.437611, 4.355792], [1.673006, 4.426017, 12.390717], [1.591191, 4.375502, 20.148666], [4.447382, 3.836884, 3.577525], [4.435006, 3.859983, 11.531994], [4.383423, 3.880882, 19.616976], [4.972041, 5.324647, 5.982455], [4.96731, 5.330013, 13.954915], [3.314123, 2.571083, 5.987596], [3.31869, 2.568013, 13.954915], [3.177069, 2.821942, 22.007289], [-0.000212, -0.003329, -0.019686], [0.0, 0.0, 7.974237], [-0.011045, 0.008788, 15.941278], [2.762, 2.762, 7.974237], [2.761538, 2.757593, 15.938669], [-0.02183, 0.004971, 3.993094], [0.0, 0.0, 11.961356], [0.001128, 0.013535, 19.912733], [2.772368, 2.757151, 4.003968], [2.762, 2.762, 11.961356], [2.71013, 2.743768, 19.918545], [2.768494, 5.291392, 1.998059], [2.826311, 5.254338, 9.967796], [2.792208, 5.252679, 17.950382], [5.471144, 2.5272, 1.962141], [5.459689, 2.492338, 9.967796], [5.457659, 2.53215, 17.985423], [2.693454, 0.264931, 5.974036], [2.697689, 0.269662, 13.954915], [0.059987, 3.027309, 5.985177], [0.064311, 3.031662, 13.954915], [0.025139, 2.998731, 21.909414], [1.190985, 1.604054, 23.592016], [1.207952, 1.553933, 31.507226], [1.209773, 1.553623, 39.421743], [3.975186, 1.212834, 24.040588], [3.967414, 1.205408, 31.831432], [3.970383, 1.209816, 39.756466], [3.868856, 1.222888, 0.382034], [1.534971, 4.286995, 23.771629], [1.556586, 4.318592, 31.831222], [1.555974, 4.31996, 39.737721], [4.38096, 3.936923, 24.22687], [4.316048, 3.970067, 32.155428], [4.315207, 3.973788, 40.070834], [4.285996, 3.950837, 0.473838], [0.215026, 0.248834, 25.910103], [0.155321, 0.288521, 33.811762], [0.174029, 0.278706, 41.72775], [2.443411, 2.650397, 25.904317], [2.473607, 2.607312, 33.811762], [2.458947, 2.626222, 41.725825], [1.211763, 1.552297, 28.206816], [1.207952, 1.553933, 36.116298], [1.216446, 1.572664, 44.025283], [3.9707, 1.203902, 27.841178], [3.967414, 1.205408, 35.792092], [3.97011, 1.219293, 43.661543], [1.561056, 4.31715, 27.909902], [1.556586, 4.318592, 35.792302], [1.579081, 4.334807, 43.754321], [4.317198, 3.972789, 27.555911], [4.316048, 3.970067, 35.468096], [4.325921, 3.973137, 43.365707], [5.282896, 5.342209, 22.023137], [5.360252, 5.243249, 29.855105], [5.368679, 5.235479, 37.772632], [5.318764, 5.287094, 45.646504], [3.063962, 2.909263, 29.853021], [3.050393, 2.916688, 37.772632], [3.112608, 2.864981, 45.707827], [0.006639, 0.033368, 23.944177], [0.0, 0.0, 31.831327], [0.001415, 0.001257, 39.751797], [2.792528, 2.767078, 23.935435], [2.762, 2.762, 31.831327], [2.760734, 2.764663, 39.753329], [2.721599, 2.791967, 0.002658], [0.006361, -0.002675, 27.885525], [0.0, 0.0, 35.792197], [0.00342, 0.011215, 43.706395], [2.764022, 2.761654, 27.882436], [2.762, 2.762, 35.792197], [2.775113, 2.774351, 43.706336], [2.797505, 5.455691, 25.896442], [2.800369, 5.485674, 33.811762], [2.797962, 5.486893, 41.727078], [0.033195, 2.726412, 25.932179], [0.030303, 2.732114, 33.811762], [0.031338, 2.731816, 41.723494], [2.743024, 0.126592, 21.900935], [2.73038, 0.041681, 29.858354], [2.723631, 0.038326, 37.772632], [2.734623, 0.108204, 45.699531], [5.498105, 2.793612, 29.863905], [5.493697, 2.791886, 37.772632], [5.508927, 2.836894, 45.660406]]}}, "run_times": ["r²SCAN relaxation of a strained layer in the DFT code, 4 runs (20 atoms): 25 to 49 s each on 16 vCPUs (AMD EPYC, Intel Xeon).", "r²SCAN bands and permittivity of a strained layer in the DFT code, 2 runs (20 atoms): 135 to 197 s each on 16 vCPUs (Intel Xeon).", "r²SCAN, HSE06, dielectric-dependent hybrid and spin–orbit levels of a strained layer in the DFT code, 2 runs (20 atoms): 98 to 182 s each on 16 vCPUs (AMD EPYC, Intel Xeon).", "r²SCAN relaxation of the superlattice (120 atoms): 248 s on 16 vCPUs (Intel Xeon)."]}